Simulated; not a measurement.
{"material": "amorphous La₂O₃", "defect": "interstitial Cl", "method": "These results are calculated by density functional theory, in the hybrid HSE06 unless a key names another functional. The film is modelled by 6 periodic cells, with no surface, which were chosen from 9 for a low energy and a wide gap. First the learned potential PET-MAD-S 1.6 quenched them from the melt at about 400 K/ps, with springs to keep hot anions from pairing. r²SCAN then aged each by keeping whichever of over 100 local disturbances lowered it, and r²SCAN+rVV10 relaxed it to zero stress. Plain r²SCAN then relaxed its atoms once more. Each site is a random hollow of a cell. The film only relaxes about the defect, and isn't melted or annealed with it, so an impurity that was there during growth may be bonded otherwise. The search can move the defect by a bond or more, and to another place at each charge. Our plane-wave PAW DFT code relaxed each charge at fixed volume and spin, first in r²SCAN (500 eV) from distorted starts and from the neighbouring charges' structures, and then in HSE06 (450 eV) from the best of those, at Γ. Spin–orbit coupling and zero-point motion are left out. Charged cells have Kumagai and Oba's correction, and vertical levels that of Gake et al., both in our own code, with the film's dielectric constants from perturbation theory in r²SCAN, at Γ in one to three of its cells.", "known_error": "In our tests, mostly on vacancies, H and main-group guests in oxides and nitrides, a site's thermodynamic level in HSE06 moved by 0.05 eV in VASP at the same structures (root mean square), by 0.2 in a cell four times as large, and by 0.2 with 60% more starts, which moved a mean of six sites by 0.1. Most hardly moved, and a few by 1 eV or more. Those starts moved HSE06's vertical levels by 0.4 eV, and formation energies in both HSE06 and r²SCAN by 0.2, apart from two sites in Si₃N₄. Where we compared them, HSE06's gaps of such cells lay from about 1.5 eV under measured ones (SiO₂ and AlN) to about 1 over (Nb₂O₅), so whether a level near an edge is in a real film's gap isn't settled.", "check_against_measurements": "In HSE06, eleven vertical levels in amorphous oxides were 0.9 eV from measured absorption, photoemission and detrapping energies (root mean square), which misses our bar of 0.6, though an absorption also has the attraction that these leave out. The error in a change was 1.2 eV, against 2.1 for predicting none. HSE06's thermodynamic levels in two silicate glasses failed against redox potentials in melts: under 80% of pairs were in order, and changes were worse than predicting none. A melt compensates each charge and these cells don't, and the errors follow the defect's charge, by about 1 eV for each unit.", "definitions": "A level is the Fermi level at which two relaxed charges are equal in energy, whatever barrier lies between them. A vertical level keeps the atoms of its first charge, and has no attraction between electron and hole. Each method's edges are its own highest filled and lowest empty levels of the same cell with nothing added. They can be tail states, and they and the film's own traps can lie on the miscoordinated atoms that a fast quench leaves. U is the level at which a charge gains an electron less that at which it loses one. It is given only at sites where every carrier is on or beside the defect, so its mean needn't be the difference of the mean levels. A carrier counts as spread if under about half of it lies in a sphere of 15 atoms' volume. So small a cell can't hold a shallow, hydrogen-like state. A state with no unpaired electron is spin-restricted. Each method has its own state of each charge, which is the lowest that it found, except that one with a spread carrier has to be 0.7 eV lower to count, and one with a carrier trapped elsewhere 0.5 eV. Charges that weren't tried can be lower, as the film itself can trap further carriers. A bond is any contact within 0.45 Å of the covalent radii's sum that no third atom bridges at over 80°. Formation energies have the Fermi level at the method's own valence edge, and exchange atoms with Cl₂ molecules. They leave out what the glass itself gained, where undoing the defect shows a gain. An atom's spin or share is that in its Voronoi cell.", "charges_tried": ["+1", "0", "−1"], "site": "1 of 6", "place_angstrom": [5.97, 2.41, 2.01], "the_host_cells_atoms_by_number_of_bonds_in_r2scan": {"La": {"5": 2, "6": 22, "7": 17, "8": 1}, "O": {"3": 2, "4": 44, "5": 15, "6": 2}}, "structure_before_relaxing_made_from_the_r2scan_host": {"lattice_angstrom": [[12.027, 0.23, 0.23], [0.225, 12.414, -0.317], [0.245, -0.328, 12.133]], "positions_angstrom": {"La1": [8.21, 11.82, 6.51], "La2": [6.06, 0.1, 10.28], "La3": [2.31, 11.12, 9.7], "La4": [4.23, 10.18, 3.52], "La5": [5.82, 3.58, 11.82], "La6": [10.24, 11.91, 10.28], "La7": [8.06, 4.83, 2.61], "La8": [2.68, 5.59, 10.48], "La9": [1.64, 2.22, 10.28], "La10": [10.46, 7.85, 5.32], "La11": [8.44, 8.94, 8.68], "La12": [3.69, 0.41, 1.14], "La13": [8.68, 6.9, 11.78], "La14": [6.08, 7.59, 5.55], "La15": [1.89, 1.33, 4.78], "La16": [4.69, 2.47, 7.89], "La17": [1.86, 6.72, 3.96], "La18": [10.92, 2.04, 8.06], "La19": [7.89, 3.05, 5.91], "La20": [10.48, 9.98, 0.78], "La21": [12.02, 8.44, 9.94], "La22": [5.65, 0.74, 4.33], "La23": [10.21, 0.74, 4.25], "La24": [6.44, 10.21, 0.36], "La25": [6.69, 5.4, 8.74], "La26": [4.8, 11.11, 6.89], "La27": [12.77, 10.44, 3.64], "La28": [10.15, 3.08, 11.61], "La29": [5.02, 7.0, 1.94], "La30": [11.16, 4.2, 4.68], "La31": [8.05, 9.98, 3.64], "La32": [2.45, 8.18, 7.1], "La33": [12.13, 0.87, 1.32], "La34": [2.09, 3.74, 1.67], "La35": [11.43, 6.48, 1.63], "La36": [10.75, 5.68, 8.29], "La37": [7.64, 1.15, 1.41], "La38": [1.79, 4.49, 6.97], "La39": [4.96, 8.41, 9.93], "La40": [-0.36, 10.62, 6.63], "La41": [4.68, 4.27, 4.52], "La42": [2.13, 8.89, 0.52], "O43": [6.67, 15.31, 3.55], "O44": [10.18, 0.83, 12.66], "O45": [6.18, 3.08, 9.66], "O46": [8.02, 11.68, 11.45], "O47": [12.71, 5.19, 3.24], "O48": [3.74, 9.72, 8.36], "O49": [10.08, 10.51, 5.04], "O50": [8.19, 8.41, 5.53], "O51": [3.61, -0.27, 5.23], "O52": [4.93, 5.98, 10.16], "O53": [11.24, 11.61, 2.31], "O54": [4.13, 9.05, 5.65], "O55": [0.99, 9.72, 8.24], "O56": [7.79, 3.27, 0.75], "O57": [0.81, 8.76, 5.38], "O58": [8.37, 9.17, 1.33], "O59": [9.26, 3.05, 3.93], "O60": [9.66, 4.15, 6.99], "O61": [2.84, 3.67, 8.86], "O62": [6.36, 1.2, 6.61], "O63": [0.34, 0.31, 9.21], "O64": [3.15, 6.08, 5.79], "O65": [12.26, -0.14, 5.5], "O66": [0.18, 1.83, 3.12], "O67": [6.65, 5.93, 0.74], "O68": [6.82, 10.91, 8.23], "O69": [5.76, 1.3, 12.34], "O70": [12.46, 2.97, 6.36], "O71": [11.65, 3.73, 9.54], "O72": [9.92, 6.11, 3.69], "O73": [10.47, 8.05, 7.76], "O74": [12.19, 3.25, 0.33], "O75": [6.25, 5.93, 3.83], "O76": [5.4, -0.7, 2.39], "O77": [9.75, 11.13, 8.1], "O78": [3.37, 2.08, 2.91], "O79": [2.57, 8.07, 10.4], "O80": [2.37, 11.26, 1.96], "O81": [3.37, 2.91, 5.96], "O82": [1.17, 6.3, 8.57], "O83": [11.95, 6.03, 6.03], "O84": [6.0, 8.74, 3.21], "O85": [3.52, 5.35, 2.78], "O86": [7.18, 8.46, 10.69], "O87": [1.92, 6.2, 12.65], "O88": [3.96, 0.41, 8.9], "O89": [8.23, 12.45, 3.33], "O90": [9.57, 5.42, 0.74], "O91": [2.79, 8.46, 2.81], "O92": [9.47, 1.61, 9.86], "O93": [2.41, 12.83, 11.41], "O94": [6.44, 10.93, 5.06], "O95": [6.06, 4.38, 6.74], "O96": [6.32, 7.57, 7.95], "O97": [8.83, 6.16, 9.56], "O98": [11.71, 8.67, 2.54], "O99": [3.4, 3.55, 11.76], "O100": [4.47, 8.76, 0.38], "O101": [9.95, 9.49, 10.46], "O102": [0.57, 10.22, 11.31], "O103": [11.13, 7.52, 11.95], "O104": [4.73, -1.43, 11.38], "O105": [9.4, 1.2, 6.42], "Cl106": [5.97, 2.41, 2.01]}}, "gap_in_hse06_ev": 4.92, "gap_in_r2scan_ev": 3.86, "levels": [{"charges": "+1/0", "above_valence_edge_in_hse06_ev": 2.06, "below_conduction_edge_in_hse06_ev": 2.87, "above_valence_edge_in_r2scan_ev": 1.05, "notes_on_hse06": ["Here a carrier lies mainly on the film's atoms beyond the defect's first neighbours at charge 0, in a trap that the film has anyway or that the defect made."]}, {"charges": "0/−1", "above_valence_edge_in_hse06_ev": 1.06, "below_conduction_edge_in_hse06_ev": 3.86, "above_valence_edge_in_r2scan_ev": 0.39, "notes_on_hse06": ["Here a carrier lies mainly on the film's atoms beyond the defect's first neighbours at charge 0, in a trap that the film has anyway or that the defect made."]}, {"charges": "+1/−1", "above_valence_edge_in_hse06_ev": 1.56, "below_conduction_edge_in_hse06_ev": 3.36, "above_valence_edge_in_r2scan_ev": 0.72}], "states_in_hse06": [{"charge": "+1", "unpaired_electrons": 0, "carriers": "on or beside the defect", "lowest_of_the_charges_tried_at_fermi_levels": "below 1.56 eV", "formation_energy_in_hse06_ev": -1.86, "formation_energy_in_r2scan_ev": -1.19, "correction_included_in_hse06_ev": 0.19, "bonds_of_the_added_Cl": "La at 2.88, La at 2.92, La at 2.94, La at 3.00, La at 3.24 Å", "new_bonds_between_anions": ["O66–O78 at 1.45 Å"], "other_minima": [{"uncorrected_energy_over_this_in_hse06_ev": 1.16, "unpaired_electrons": 2, "carriers": "some trapped elsewhere in the film"}], "unpaired_electrons_tried_in_either_method": [0, 2], "starts": {"HSE06": 3, "r²SCAN": 17}, "largest_force_ev_per_angstrom": 0.017, "relaxed_positions_of_atoms_that_moved_over_0.15_angstrom": {"La3": [2.19, 11.08, 9.58], "La10": [10.48, 7.9, 5.55], "La12": [3.67, 0.14, 0.91], "La14": [6.16, 7.77, 5.61], "La15": [1.9, 1.38, 4.93], "La19": [7.91, 3.0, 6.06], "La22": [5.81, 0.71, 4.36], "La30": [11.1, 4.33, 4.79], "La33": [12.1, 0.82, 1.16], "La34": [1.98, 4.07, 1.5], "La35": [11.31, 6.58, 1.73], "La36": [10.7, 5.58, 8.44], "La37": [7.62, 1.04, 1.29], "La40": [-0.29, 10.79, 6.63], "La41": [4.77, 4.45, 4.74], "O43": [6.74, 15.4, 3.84], "O50": [8.23, 8.64, 5.68], "O52": [4.83, 6.08, 10.09], "O63": [0.31, 0.13, 8.86], "O66": [-0.07, 1.97, 3.07], "O69": [5.74, 1.18, 12.22], "O72": [9.91, 6.26, 3.83], "O73": [10.34, 7.87, 7.93], "O75": [6.31, 6.03, 3.95], "O78": [1.31, 1.88, 2.65], "O80": [2.41, 11.06, 1.8], "O87": [1.85, 6.02, 12.66], "O90": [9.55, 5.36, 0.9], "O93": [2.38, 12.75, 11.26], "O97": [8.8, 5.75, 9.8], "O98": [11.9, 8.79, 2.29], "O102": [0.35, 10.51, 11.17], "Cl106": [4.03, 2.37, 2.7]}}, {"charge": "0", "unpaired_electrons": 1, "carriers": "some trapped elsewhere in the film", "formation_energy_in_hse06_ev": 0.2, "formation_energy_in_r2scan_ev": -0.13, "bonds_of_the_added_Cl": "La at 2.94, La at 3.03, La at 3.03, La at 3.04, La at 3.06 Å", "atoms_with_most_spin": [{"atom": "O59", "spin": 0.51, "from_the_added_atom_angstrom": 4.5, "bonds": "La at 2.43, La at 2.45, La at 2.54, La at 2.69 Å"}, {"atom": "O43", "spin": 0.45, "from_the_added_atom_angstrom": 2.7, "bonds": "La at 2.33, La at 2.54, La at 2.57, La at 2.69 Å"}], "other_minima": [{"uncorrected_energy_over_this_in_hse06_ev": 0.05, "unpaired_electrons": 1}, {"uncorrected_energy_over_this_in_hse06_ev": 0.79, "unpaired_electrons": 1, "carriers": "on or beside the defect"}, {"uncorrected_energy_over_this_in_hse06_ev": 2.16, "unpaired_electrons": 1}], "unpaired_electrons_tried_in_either_method": [1], "starts": {"HSE06": 4, "r²SCAN": 23}, "largest_force_ev_per_angstrom": 0.026, "relaxed_positions_of_atoms_that_moved_over_0.15_angstrom": {"La1": [8.22, 11.65, 6.53], "La2": [6.02, -0.04, 10.17], "La14": [6.13, 7.86, 5.58], "La19": [7.91, 2.97, 6.34], "La22": [5.83, 0.72, 4.35], "La23": [10.12, 0.62, 4.33], "La33": [12.18, 1.1, 1.5], "La34": [2.16, 3.98, 1.61], "La37": [7.61, 1.06, 1.23], "La41": [4.8, 4.53, 4.79], "O43": [7.06, 15.47, 3.95], "O50": [8.24, 8.58, 5.52], "O51": [3.69, -0.12, 5.06], "O59": [9.01, 3.06, 4.16], "O62": [6.34, 1.08, 6.7], "O63": [0.21, 0.05, 8.98], "O66": [-0.33, 1.88, 3.4], "O68": [6.77, 10.76, 8.13], "O69": [5.78, 1.19, 12.07], "O73": [10.36, 7.9, 7.81], "O75": [6.29, 6.12, 3.93], "O78": [2.17, 1.71, 2.33], "O80": [2.44, 11.05, 1.85], "O84": [6.04, 8.87, 3.05], "O85": [3.51, 5.47, 2.99], "O89": [8.19, 12.4, 3.17], "O93": [2.27, 12.75, 11.3], "O97": [8.83, 5.97, 9.71], "O102": [0.66, 9.99, 11.26], "O105": [9.42, 1.09, 6.55], "Cl106": [4.85, 2.83, 2.39]}}, {"charge": "−1", "unpaired_electrons": 0, "lowest_of_the_charges_tried_at_fermi_levels": "above 1.56 eV", "formation_energy_in_hse06_ev": 1.26, "formation_energy_in_r2scan_ev": 0.25, "correction_included_in_hse06_ev": -0.09, "bonds_of_the_added_Cl": "La at 2.95, La at 3.02, La at 3.15, La at 3.18, La at 3.33, La at 3.33, La at 3.47 Å", "other_minima": [{"uncorrected_energy_over_this_in_hse06_ev": 0.11, "unpaired_electrons": 0}], "unpaired_electrons_tried_in_either_method": [0], "starts": {"HSE06": 2, "r²SCAN": 11}, "largest_force_ev_per_angstrom": 0.035, "relaxed_positions_of_atoms_that_moved_over_0.15_angstrom": {"La1": [8.18, 11.71, 6.67], "La2": [6.05, -0.06, 10.09], "La5": [5.91, 3.53, 11.61], "La11": [8.51, 8.93, 8.83], "La15": [1.74, 1.37, 4.74], "La16": [4.55, 2.31, 7.78], "La19": [7.85, 3.18, 6.26], "La22": [5.79, 0.61, 4.38], "La23": [10.05, 0.61, 4.34], "La25": [6.7, 5.56, 8.76], "La30": [11.0, 4.18, 4.69], "La33": [12.22, 1.07, 1.52], "La34": [2.18, 3.98, 1.57], "La37": [7.64, 1.11, 1.17], "La38": [1.64, 4.44, 7.01], "La41": [4.68, 4.51, 4.85], "O43": [6.01, 14.98, 5.18], "O45": [6.13, 3.26, 9.32], "O50": [8.23, 8.36, 5.37], "O56": [7.85, 3.25, 0.61], "O59": [8.79, 3.25, 4.17], "O60": [9.73, 4.16, 7.14], "O62": [6.17, 0.63, 7.49], "O64": [3.05, 6.09, 5.91], "O66": [-0.35, 1.84, 3.37], "O68": [6.82, 10.56, 8.3], "O69": [5.77, 1.24, 11.98], "O78": [2.32, 1.78, 2.41], "O80": [2.43, 11.08, 1.91], "O81": [3.1, 3.03, 5.89], "O84": [6.01, 8.83, 3.02], "O85": [3.48, 5.43, 2.99], "O88": [3.62, 0.42, 8.87], "O89": [8.18, 12.42, 3.09], "O95": [6.32, 5.17, 6.54], "O99": [3.54, 3.59, 11.69], "O102": [0.67, 10.04, 11.34], "O105": [9.22, 1.21, 6.49], "Cl106": [5.37, 2.92, 2.47]}}]}